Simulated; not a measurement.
{"step": "CH3CH* → CH3* + CH*", "face": "Mo(110)", "about": "Part of a network of reactions for the thermal atomic layer deposition of Mo on itself. The slab was cut from the crystal at rev-vdW-DF2's lattice (a = 3.149 Å), and is 6.7 Å thick, with its lowest 50% of atoms held. In rev-vdW-DF2's tests of this slab with Cl, CO and an adatom, a finer k-mesh than the energies' moved an energy of adsorption by up to 0.03 eV (1.5%), a wider cell (where the site was the same) by 0.02 eV (0.8%), and more held layers by 0.02 eV (0.9%), where the percentages are of those energies' mean size. ", "method": "Plane-wave PAW DFT in our DFT code. rev-vdW-DF2 made the structures and vibrations, from starts that learned potentials proposed, and r²SCAN+rVV10, optB88-vdW and RPBE are single points on those structures. optB88-vdW is close kin to rev-vdW-DF2, so their agreement shows little, and RPBE has no dispersion, so it binds large fragments too weakly. A star marks what is adsorbed. Each fragment is alone in its cell on a clean face, where a film that grows is crowded and rough. Energies are electronic, with no zero-point energy unless they say so. The slab is Mo64, with its lowest 32 atoms held, in a cell of 1.12 nm² by 22.5 Å, with a dipole correction. Its k-mesh is 2×2 shifted for structures and 3×3 for energies, which are extrapolated from a Gaussian smearing of 0.2 eV. Each energy had a search for lower electronic states. rev-vdW-DF2's also tested for a magnet, and the other methods have spin only where it found one. Wavenumbers are with the slab held still, so by the reduced mass the stretch of a bond to one of its atoms is too low, by up to about half where that atom is much the lighter. Reactants and products are each at their lowest found, and apart, from runs that aren't among those timed here. Atoms count as bonded within 1.22 times the sum of their covalent radii plus 0.1 Å, and hollows of different stacking aren't told apart.", "search": "The learned potential PET-MAD began 18 scans and 40 guesses with the bonds half made, and refined the lowest, which it also tried at 24 other places. DFT tried 3 of the lowest paths, and a lower one may exist. Moves between sites and conformers are taken to be faster than the step. One calculator jumped between all these structures, which is the likely cause of any warning on its trajectory's energy.", "known_errors": ["Against 15 barriers of small molecules on Ru, Rh, Ir and NiAl, derived from measurements (three are those of functionals that match molecular beams, one of them RPBE), the mean absolute error was 0.41 eV (46% of the mean size) in rev-vdW-DF2, 0.50 (55%) in r²SCAN+rVV10, 0.35 (39%) in optB88-vdW and 0.16 (18%) in RPBE. On average rev-vdW-DF2 put the 7 from the gas 0.56 eV (77%) too low, the 5 splittings on the surface 0.29 eV (31%) too low and the 3 recombinations 0.28 eV (22%) too high. In rev-vdW-DF2, 29 differences between them of over 0.2 eV (0.87 on average) were 58% off, and 86% had the right sign. So rev-vdW-DF2 missed our pass mark (0.2 eV and 25%, with differences under 50% off and 85% right in sign). RPBE met it. Trends between faces are barely tested. No measured case had a halogen, a precursor or a large ligand, or was on Mo or a silicide.", "A random 162 steps were searched again on PET-MAD alone, about three times as hard and from another seed. In rev-vdW-DF2 its top was over 0.1 eV lower (about 14% of a typical barrier) in 24, and that much higher in 11. Only 10 of the lower ones were converged saddles that lead to the products, and those were at most 0.5 eV lower.", "As a test of the program alone, VASP made r²SCAN+rVV10 single points on the same structures for 1099 steps of smaller fragments without spin. Its barriers differed from our DFT code's by a mean 0.004 eV (0.6% of their mean size), and by at most 0.03."], "outcome": "The top is a saddle that was converged on DFT's forces, with a negative curvature along its mode. DFT relaxations from its two sides gave the structures before and after it. Those could stop at 0.05 eV/Å, so either may be a shelf and no true minimum.", "top_above_the_reactants_eV": {"rev-vdW-DF2": 0.98, "r²SCAN+rVV10": 1.01, "optB88-vdW": 0.96, "RPBE": 0.96, "range": "0.05 eV, 5% of their mean size (0.05 eV without RPBE)"}, "reaction_energy_eV": {"rev-vdW-DF2": -0.81, "r²SCAN+rVV10": -0.96, "optB88-vdW": -0.79, "RPBE": -0.75, "range": "0.21 eV, 25% of their mean size (0.17 eV without RPBE)", "signs": "agree"}, "rates": {"about": "By transition-state theory, at kT/h over the highest in free energy of the top and the two sides, with no tunnelling, diffusion or count of equivalent paths. Where two fragments meet, a constant is per site, and is to be multiplied by both coverages. The adsorbate's atoms vibrate harmonically on a rigid slab, with imaginary modes and those under 50 cm⁻¹ raised to that, which understates the entropy of what is loosely bound.", "°C": [200, 300, 400], "forward": {"rev-vdW-DF2_zero_point_change_to_the_top_eV": -0.07, "rev-vdW-DF2_prefactor_over_the_top_at_300_°C_per_s": "1.7e+13", "log10_rate_constant_per_s": {"rev-vdW-DF2": [3.5, 5.3, 6.6], "r²SCAN+rVV10": [3.2, 5.0, 6.3], "optB88-vdW": [3.7, 5.5, 6.7], "RPBE": [3.7, 5.5, 6.7], "range": [0.5, 0.5, 0.4], "range_without_RPBE": [0.5, 0.5, 0.4]}}, "backward": {"rev-vdW-DF2_zero_point_change_to_the_top_eV": 0.02, "rev-vdW-DF2_prefactor_over_the_top_at_300_°C_per_s": "1.5e+13", "log10_rate_constant_per_s": {"rev-vdW-DF2": [-6.1, -2.7, -0.3], "r²SCAN+rVV10": [-8.0, -4.3, -1.6], "optB88-vdW": [-5.7, -2.4, 0.0], "RPBE": [-5.2, -2.0, 0.3], "range": [2.8, 2.3, 1.9], "range_without_RPBE": [2.3, 1.9, 1.6]}}}, "in_rev-vdW-DF2": {"apart": {"CH3CH*": "C to 3 Mo; H to 1 Mo (×2); C to 1 Mo", "CH3*": "C to 3 Mo", "CH*": "C to 4 Mo"}, "along_the_path": {"before": {"eV_against_the_top_on_the_structures_mesh": -0.98, "parting_C1–C3_Å": 1.51, "bonded": "C to 3 Mo; H to 1 Mo (×2); C to 1 Mo"}, "top": {"eV_against_the_top_on_the_structures_mesh": 0.0, "parting_C1–C3_Å": 2.08, "bonded": "C to 3 Mo; C to 1 Mo; H to 1 Mo"}, "after": {"eV_against_the_top_on_the_structures_mesh": -1.85, "parting_C1–C3_Å": 3.78, "bonded": "C to 4 Mo; C to 3 Mo"}}, "at_the_top": {"bonds_to_the_slab_Å": {"C1–Mo(s)": [2.12, 2.12, 2.29], "C3–Mo(s)": [2.24], "H4–Mo(s)": [2.1]}, "own_bonds_Å": {"C1–H2": 1.1, "C3–H4": 1.15, "C3–H5": 1.09, "C3–H6": 1.09}, "bader_charge_e": -0.93, "bader_charges_e": {"C1": -0.83, "H2": 0.07, "C3": -0.23, "H4": -0.02, "H5": 0.04, "H6": 0.04}, "work_function_eV": {"clean": 4.84, "with_it": 4.45}, "d_band_centre_of_the_bonded_atoms_when_clean_eV": -0.21, "largest_move_of_a_slab_atom_Å": 0.19, "wavenumbers_cm-1": "479i 127 183 239 311 415 469 501 707 725 939 1176 1248 1395 2436 2976 3013 3094", "structure_Å": "C1 0.00 0.00 1.37; H2 -0.35 0.24 2.38; C3 1.46 -1.04 2.42; H4 2.36 -1.66 2.08; H5 1.84 -0.20 3.00; H6 0.79 -1.70 2.99; Mo(s) -1.15 -1.18 0.03; Mo(s) 1.61 -1.14 0.19; Mo(s) 0.74 1.48 0.04"}}, "run_times": ["a search for a fragment's poses with the learned potential PET-MAD (70 atoms): 89 s on 16 vCPUs (AMD EPYC).", "a search for a step's saddles with the learned potential PET-MAD (70 atoms): 450 s on 16 vCPUs (AMD EPYC).", "rev-vdW-DF2 search for a saddle and its ends in our DFT code, with the learned potential PET-MAD choosing the steps (70 atoms): 669 s on 16 vCPUs (AMD EPYC).", "rev-vdW-DF2 relaxation of a slab in our DFT code (64 atoms): 29 s on 16 vCPUs (AMD EPYC).", "rev-vdW-DF2 single point on a slab in our DFT code, with a search for lower electronic states, 3 runs (64 to 70 atoms): 19 to 242 s each on 16 vCPUs (AMD EPYC).", "r²SCAN+rVV10 single point on a slab in our DFT code, with a search for lower electronic states, 2 runs (64 to 70 atoms): 117 to 123 s each on 16 vCPUs (AMD EPYC).", "optB88-vdW single point on a slab in our DFT code, with a search for lower electronic states, 2 runs (64 to 70 atoms): 37 to 43 s each on 16 vCPUs (AMD EPYC).", "RPBE single point on a slab in our DFT code, with a search for lower electronic states, 2 runs (64 to 70 atoms): 27 to 32 s each on 16 vCPUs (AMD EPYC).", "rev-vdW-DF2 force constants of an adsorbate by finite differences in our DFT code (70 atoms): 466 s on 16 vCPUs (AMD EPYC)."]}